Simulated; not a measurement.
{"formula": "NiAuAl2", "space_group": "P4/mmm", "property": "electric field gradients and quadrupole couplings", "method": {"name": "r²SCAN", "program": "our DFT code", "known_error": "These runs use's own PAW data, which differ from the ground state's."}, "notes": ["The gradients are for atoms at rest. Vzz is the tensor's principal value of largest size. A coupling is the size of eQVzz/h, for the isotope's tabulated quadrupole moment Q (Stone, IAEA, INDC(NDS)-0833, 2021).", "Spin–orbit coupling is left out, which can move the gradients at and beside Au. In our tests it moved some heavy elements' by next to nothing, and Bi's in Bi₂Se₃ by over half."], "caution": "Some of these results are doubtful; see the notes after them.", "values": {"sites": {"Ni": {"Vzz_1e21_V_per_m2": 0.48, "asymmetry": 0.0, "isotope": "61Ni", "quadrupole_coupling_size_MHz": 1.9, "highest_NQR_line_MHz": 0.949}, "Au": {"Vzz_1e21_V_per_m2": -0.38, "asymmetry": 0.0, "Vzz_axis": "along c", "isotope": "197Au", "quadrupole_coupling_size_MHz": 5.08, "highest_NQR_line_MHz": 2.54}, "Al": {"Vzz_1e21_V_per_m2": 0.48, "asymmetry": 0.0, "isotope": "27Al", "quadrupole_coupling_size_MHz": 1.69, "highest_NQR_line_MHz": 0.507}}}, "structure": {"cell": {"a": 2.964, "c": 6.3}, "sites": [["Ni", "1a", 0, 0, 0], ["Au", "1b", 0, 0, 0.5], ["Al", "2h", 0.5, 0.5, 0.2171]], "relaxed_in": "r²SCAN", "starting_structure": "a calculated one from the Alexandria database"}, "ground_state": {"method": "r²SCAN", "program": "our DFT code", "energy_above_hull_meV_per_atom": 78, "magnetic_order": "none"}, "notes_on_the_results": {"notes": ["By Löwdin's projections in our DFT code, Au's d orbitals hold 9.60 electrons, and dxy + dx²−y² − (dxz + dyz)/2 − dz² is +0.03, with z along the axis of Vzz. These counts move charge from anions to cations, so they compare only between sites with like neighbours, and to about 0.03 electron. A positive imbalance makes Vzz more positive, but uneven p orbitals, which aren't counted, often outweigh it.", "The gradient at Au is less sure than the known error says. Those of linear gold(I) were 11 to 38% too small, and those of square-planar gold(III) up to 1.9 mm/s off, most of all where the measured one is near zero.", "The gradient at Ni is less sure than the known error says. In our repeats of gradients over 0.3 × 10²¹ V/m² that passed our other checks, our DFT code's and VASP's sizes differed by over a quarter at 17 of 48 sites of Ni, against 4% of the sites of most other elements.", "At Ni and Al, a coarser mesh of k-points may change the gradient by up to a quarter, or by 0.04 × 10²¹ V/m² where it is small."]}, "run_times": {"this_property": ["Our DFT code, r²SCAN single point with electric field gradients (4 atoms, 17,496 k-points): 96 s on 4 vCPUs (Intel Xeon).", "Our DFT code, r²SCAN single point with electric field gradients on a coarser k-mesh as a check (4 atoms, 7,056 k-points): 19 s on 4 vCPUs (Intel Xeon).", "Our DFT code, r²SCAN single point (4 atoms, 3,584 k-points): 13 s on 4 vCPUs (AMD EPYC).", "Together these used 8.5 vCPU-minutes."]}}